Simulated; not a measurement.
{"formula": "Sr", "space_group": "Fm-3m", "property": "a first look at the mean thermal expansion and, from orthorhombic up, each axis's", "method": {"name": "quasi-harmonic phonons in a learned potential, starting from the crystal as relaxed in r²SCAN", "program": "the learned potential PET-OMat", "settings": {"potential": "PET-OMat"}, "run_in": "PET-OMat", "by_quantity": ["bulk modulus: PET-OMat, Reuss's bound at 300 K, on a structure that the potential relaxed and DFT didn't", "Grüneisen parameter, linear thermal expansion: PET-OMat, quasi-harmonic to first order, on a structure that the potential relaxed and DFT didn't, at 300 K", "heat capacity: PET-OMat, quasi-harmonic to first order, at constant pressure, on a structure that the potential relaxed and DFT didn't, at 300 K"], "in_general": "The potential, not DFT, relaxes the crystal, whose phonons are calculated with it pulled and pushed. Grüneisen's relation gives the expansion, at the volume of 0 K. A potential's phonons can change erratically with strain. Which axis expands most is often wrong. The potential gives the forces and stresses. Our own scripts relax the crystal and take its compliance and force constants by finite differences, phonopy interpolates those, and the scripts sum over the modes.", "caveats": ["This first-order formula was chosen here over the full quasi-harmonic one because it matched measured expansions better, and this crystal may have been among those compared."]}, "notes": ["Thermal expansion, quasi-harmonic to first order, in the learned potential PET-OMat, which learned PBE. The potential itself relaxed the crystal, to 54.80 Å³ per atom, and every value here is for that structure, which DFT didn't relax. The phonons are on a dense mesh, with the crystal pulled and pushed a little. It leaves out electrons, spins, defects, melting and other changes of phase, and any anharmonicity beyond the modes' shift with strain. PET-OMat takes no spins as input, and learned mostly from parallel ones."], "values": {"mean_linear_thermal_expansion_at_300_K_by_a_learned_potential_in_10⁻⁶/K": 23.3, "mean_linear_thermal_expansion_from_300_to_1000_K_by_a_learned_potential_in_10⁻⁶/K": null, "mean_Grüneisen_parameter_at_300_K_by_a_learned_potential": 1.07, "thermal_pressure_coefficient_at_300_K_by_a_learned_potential_in_MPa/K": 0.8, "Reuss_bulk_modulus_at_300_K_by_a_learned_potential_in_GPa": "11.0 (and 11.5 at 0 K without vibrations)", "heat_capacity_at_constant_pressure_at_300_K_by_a_learned_potential_in_J/(K·mol_of_atoms)": 25.3, "thermal_expansion_along_a_at_300_K_by_a_learned_potential_in_10⁻⁶/K": 23.3, "thermal_expansion_along_b_at_300_K_by_a_learned_potential_in_10⁻⁶/K": 23.3, "thermal_expansion_along_c_at_300_K_by_a_learned_potential_in_10⁻⁶/K": 23.3}, "structure": {"cell": {"a": 6.116}, "sites": [["Sr", "4a", 0, 0, 0]], "relaxed_in": "r²SCAN", "starting_structure": "a measured one from the Crystallography Open Database"}, "notes_on_the_results": {"notes": ["At 300 K the mean linear coefficient is 23.3 × 10⁻⁶/K. The mean coefficient is 21.4 at 100 K, 23.0 at 200 K, 23.4 at 400 K, 23.5 at 500 K and 23.5 at 700 K. By 1000 K its mean length has changed by over 1.7%, beyond which this first-order theory isn't trusted. At face value, and if the crystal stays solid, it gives an average of 23.5 from 300 to 1000 K, which isn't counted as a result. The modes and the stiffness are kept as at 0 K, so a real crystal's coefficient usually rises further when hot.", "At 300 K the coefficient is the mean Grüneisen parameter, 1.07, times the heat capacity, 0.75 J/(K cm³), over three times the bulk modulus, 11.4 GPa by Reuss's bound, all at the volume that zero-point motion gives at 0 K. The first two multiply to the thermal pressure coefficient, by which the pressure rises at fixed volume: 0.80 MPa/K.", "The lowest third of the modes, at 45 cm⁻¹ on average, have a Grüneisen parameter of 0.70, and add 5.1 × 10⁻⁶/K to the mean coefficient. For the middle third (68 cm⁻¹) those are 1.06 and 7.7, and for the highest (88 cm⁻¹) 1.47 and 10.6.", "Zero-point motion changes the static crystal's volume by +0.37%, and warming to 300 K by a further +1.79%. That takes the bulk modulus from the static crystal's 11.5 GPa to 11.0. The heat capacity at 300 K is 24.7 J/(K·mol of atoms) at constant volume, and 25.3 at constant pressure."]}, "run_times": {"this_calculation": ["The learned potential PET-OMat, relaxation (1 atom): 9 s on 4 vCPUs (Intel Xeon).", "The learned potential PET-OMat, relaxation, and quasi-harmonic phonons in supercells (1-atom unit cell): 13 s on 4 vCPUs (Intel Xeon).", "Together these used 88 vCPU-seconds."]}}